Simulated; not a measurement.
{"formula": "RuRhPt2", "space_group": "Cm", "property": "Mössbauer parameters", "of": {"nucleus": "99Ru"}, "method": {"name": "r²SCAN", "program": "dft", "known_error": "In our tests its isomer shifts missed 11 measured ones by 0.06 mm/s on average, of a range of 1.9."}, "notes": ["The parameters are for atoms at rest. Velocities are for the γ ray of 89.4 keV. The coupling is eQVzz, for the excited level's tabulated quadrupole moment Q of +231 mb (Stone, IAEA, INDC(NDS)-0833, 2021).", "The isomer shift is against Ru metal, from the density at the nucleus by a straight line that is fitted to the measured shifts of 11 sites. Four of those are complex ions, which we calculated in salts of our own choice. We haven't compared this nucleus's calculated couplings with measured ones.", "Spin–orbit coupling is left out, which can move the gradients at and beside Pt. In our tests it moved some heavy elements' by next to nothing, and Bi's in Bi₂Se₃ by over half.", "Where the asymmetry is near 1, the signs and Vzz's axis say little."], "values": {"sites": {"Ru": {"isomer_shift_mm_per_s": -0.23, "quadrupole_coupling_mm_per_s": 0.17, "Vzz_1e21_V_per_m2": 2.21, "asymmetry": 0.83, "Vzz_axis": "along a"}}}, "structure": {"cell": {"a": 9.065, "b": 2.725, "c": 4.741, "beta": 99.83}, "sites": [["Ru", "2a", 0, 0, 0], ["Rh", "2a", 0.2579, 0, 0.7654], ["Pt", "2a", 0.5047, 0, 0.5087], ["Pt", "2a", 0.7494, 0, 0.2499]], "relaxed_in": "r²SCAN", "starting_structure": "a calculated one from the Alexandria database"}, "ground_state": {"method": "r²SCAN", "program": "dft", "energy_above_hull_meV_per_atom": 28, "magnetic_order": "none"}, "notes_on_the_results": {"notes": ["By Löwdin's projections, Ru's d orbitals hold 7.19 electrons, and dxy + dx²−y² − (dxz + dyz)/2 − dz² is +0.08, with z along the axis of Vzz. These counts move charge from anions to cations, so they compare only between sites with like neighbours, and to about 0.03 electron. A positive imbalance makes Vzz more positive, but uneven p orbitals, which aren't counted, often outweigh it."]}, "run_times": {"this_property": ["r²SCAN single point with electric field gradients, 2 runs (4 atoms): 63 s (7,290 k-points) and 2.1 min (19,000 k-points) on 16 vCPUs (Intel Xeon).", "r²SCAN single point (4 atoms, 3,456 k-points): 37 s on 16 vCPUs (Intel Xeon).", "Together these used 61 vCPU-minutes."]}}